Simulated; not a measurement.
{"material": "amorphous Ga₀.₇Zr₀.₃O₁.₆₅ on SiGe", "family": "amorphous insulators on silicon, germanium and other cubic channels", "design": {"channel": "SiGe", "host": "Ga", "guest": "Zr", "share": 0.3, "nitrogen": 0}, "what": "one periodic stack of amorphous Ga₀.₇Zr₀.₃O₁.₆₅ and SiGe(001), with two interfaces", "formula": "Ga34Zr15Ge44O97Si44", "method": "A stack is periodic, with two abrupt interfaces on SiGe(001), and has no native oxide, interlayer, hydrogen or fixed charge. The insulator has just enough extra anions to take the electrons of the faces' cut bonds. The channel is an unstrained, ordered cell of eight atoms, and not a random alloy. The insulator was melted and quenched between the faces by the learned potential PET-MAD, with every mass set to 25 u, under restraints that keep the channel whole, its back bonds free of anions, the anions apart and the film unpolarised. Then r²SCAN relaxed it for up to about eight steps at one k-point, with the channel's inner planes held, and lined up the two sides by the potentials at their atoms. The insulator's edges are medians over 6 cells of the glass alone, which PET-MAD quenched and r²SCAN relaxed. They are from PBE0 with 1/ε∞ of exact exchange, in one snapshot of PET-MAD's zero-point and 300 K vibrations. The channel's edges are HSE06's at r²SCAN's lattice, with the valence edge raised as spin–orbit coupling raises r²SCAN's. The code is our DFT code, but for the channel's lattice and spin–orbit shift and the glass's ε∞, which are VASP's.", "check_against_measurements": {"summary": "This method failed its check, against internal photoemission from one group on 12 channels and photoemission from seven groups on silicon. Between channels, a change in the insulator's conduction edge over the channel's valence edge was 0.68 eV off (root mean square), where 0.5 was allowed and predicting no change gives 0.70. A change of insulator was 0.69 eV off for electrons, against 0.64, and 0.87 for holes, against 0.92. Without silica, both were about twice as far off as predicting no change. Against internal photoemission, the conduction edges of insulators other than silica lay 0.5 eV too low on silicon, on average, and 0.5 eV too high on germanium. Barriers for holes were 0.7 eV too high on average, and Al₂O₃'s and HfO₂'s on silicon 0.9 to 2.3 eV too high. Nine of the alloy channels weren't compared, SiGe among them. The channel's gap, which the barrier for electrons subtracts, is unchecked, as are the density, the permittivity and the bonds.", "properties": {}}, "caveats": ["The potential feels no long-range field, and it sets where the ions near the interface end up, and so the interface's dipole. Melting eight pairs again in r²SCAN moved their mean barriers by up to 0.7 eV, and the standard errors leave that out.", "A stack has a gap if r²SCAN gives it over 0.3 eV at its one k-point. The others are averaged in, and the mean is unsound if they are the majority.", "By our own rule, a cell is partly crystallised if its cations' strongest Bragg peak is over half a perfect crystal's. Glassy ones have 0.15 to 0.4 of it, and some lie between.", "The hybrid's gaps of these glasses can miss those of real films by about 2 eV either way. Silica's is 9.9 eV against a measured 8.9 (Afanas'ev and Stesmans, 2000)."], "this_stack": {"electron_barrier_ev": 0.25, "hole_barrier_ev": 4.169, "r2scan_gap_at_one_k_point_ev": 0.769}, "mean_of_all_stacks": {"electron_barrier_ev": 0.588, "hole_barrier_ev": 3.833, "percent_with_a_gap": 100.0}, "partly_crystallised": false, "strongest_bragg_peak_of_the_cations": 0.179, "mean_atom_of_the_channel_faces": {"bonds_to_insulator_anions": 2.125, "bonds_to_insulator_cations": 0.0, "bonds_along_the_face": 0.0, "share_with_under_four_bonds": 0.0}, "largest_force_left_ev_angstrom": 0.056, "quench_ps": 14.4, "structure_from_learned_potential": {"lattice_angstrom": [[11.106, 0.0, 0.0], [0.0, 11.106, 0.0], [0.0, 0.0, 31.257]], "sites_fractional": [["Si", 0.9856, 0.9817, 0.4512], ["Ge", 0.274, 0.262, 0.4431], ["Si", 0.037, 0.5204, 0.4426], ["Ge", 0.2456, 0.7304, 0.4446], ["Si", 0.5393, 0.9813, 0.4619], ["Ge", 0.7211, 0.2189, 0.4481], ["Si", 0.4896, 0.4612, 0.4484], ["Ge", 0.7891, 0.7575, 0.4389], ["Si", 0.1307, 0.3746, 0.3997], ["Ge", 0.395, 0.1137, 0.4017], ["Si", 0.1265, 0.8806, 0.4038], ["Ge", 0.3939, 0.6152, 0.4029], ["Si", 0.6224, 0.366, 0.4007], ["Ge", 0.8808, 0.1215, 0.4045], ["Si", 0.6232, 0.8734, 0.4025], ["Ge", 0.9007, 0.6193, 0.3951], ["Si", 0.0026, 0.2494, 0.3577], ["Ge", 0.2501, 0.0051, 0.3575], ["Si", 0.0118, 0.7581, 0.3545], ["Ge", 0.2519, 0.5038, 0.3559], ["Si", 0.5025, 0.2479, 0.3547], ["Ge", 0.7481, 0.0007, 0.3574], ["Si", 0.5054, 0.7492, 0.357], ["Ge", 0.7486, 0.4992, 0.3572], ["Si", 0.1223, 0.125, 0.3109], ["Ge", 0.3778, 0.375, 0.3109], ["Si", 0.1223, 0.625, 0.3109], ["Ge", 0.3778, 0.875, 0.3109], ["Si", 0.6223, 0.125, 0.3109], ["Ge", 0.8778, 0.375, 0.3109], ["Si", 0.6223, 0.625, 0.3109], ["Ge", 0.8778, 0.875, 0.3109], ["Si", 0.0027, 0.0, 0.2665], ["Ge", 0.2472, 0.25, 0.2665], ["Si", 0.0027, 0.5, 0.2665], ["Ge", 0.2472, 0.75, 0.2665], ["Si", 0.5027, 0.0, 0.2665], ["Ge", 0.7472, 0.25, 0.2665], ["Si", 0.5027, 0.5, 0.2665], ["Ge", 0.7472, 0.75, 0.2665], ["Si", 0.1223, 0.375, 0.2221], ["Ge", 0.3778, 0.125, 0.2221], ["Si", 0.1223, 0.875, 0.2221], ["Ge", 0.3778, 0.625, 0.2221], ["Si", 0.6223, 0.375, 0.2221], ["Ge", 0.8778, 0.125, 0.2221], ["Si", 0.6223, 0.875, 0.2221], ["Ge", 0.8778, 0.625, 0.2221], ["Si", 0.0027, 0.25, 0.1777], ["Ge", 0.2472, 0.0, 0.1777], ["Si", 0.0027, 0.75, 0.1777], ["Ge", 0.2472, 0.5, 0.1777], ["Si", 0.5027, 0.25, 0.1777], ["Ge", 0.7472, 0.0, 0.1777], ["Si", 0.5027, 0.75, 0.1777], ["Ge", 0.7472, 0.5, 0.1777], ["Si", 0.1223, 0.125, 0.1332], ["Ge", 0.3778, 0.375, 0.1332], ["Si", 0.1223, 0.625, 0.1332], ["Ge", 0.3778, 0.875, 0.1332], ["Si", 0.6223, 0.125, 0.1332], ["Ge", 0.8778, 0.375, 0.1332], ["Si", 0.6223, 0.625, 0.1332], ["Ge", 0.8778, 0.875, 0.1332], ["Si", 0.9981, 0.0065, 0.0876], ["Ge", 0.2449, 0.2487, 0.0866], ["Si", 0.0086, 0.4952, 0.087], ["Ge", 0.2395, 0.7572, 0.0859], ["Si", 0.4966, 0.0036, 0.088], ["Ge", 0.7496, 0.2477, 0.0886], ["Si", 0.4973, 0.5078, 0.091], ["Ge", 0.7505, 0.7465, 0.091], ["Si", 0.1111, 0.3597, 0.0394], ["Ge", 0.3775, 0.1286, 0.0393], ["Si", 0.1116, 0.8868, 0.0396], ["Ge", 0.3732, 0.6274, 0.0449], ["Si", 0.6157, 0.3772, 0.0506], ["Ge", 0.8853, 0.1396, 0.0401], ["Si", 0.6199, 0.8698, 0.0499], ["Ge", 0.8863, 0.6301, 0.0456], ["Si", 0.9919, 0.2453, 0.9752], ["Ge", 0.2111, 0.0414, 0.9921], ["Si", 0.9706, 0.7747, 0.9973], ["Ge", 0.2786, 0.4638, 0.0038], ["Si", 0.5014, 0.2707, 0.0006], ["Ge", 0.7571, 0.978, 0.005], ["Si", 0.5148, 0.7413, 0.0039], ["Ge", 0.7265, 0.5203, 0.0088], ["Ga", 0.6129, 0.5844, 0.9266], ["O", 0.2436, 0.4511, 0.8506], ["O", 0.1093, 0.1565, 0.9686], ["O", 0.0896, 0.2116, 0.5833], ["Zr", 0.24, 0.571, 0.7357], ["Ga", 0.161, 0.9253, 0.6008], ["O", 0.0148, 0.3425, 0.8404], ["O", 0.8689, 0.5365, 0.7991], ["Ga", 0.889, 0.9126, 0.6638], ["O", 0.0098, 0.71, 0.9539], ["Ga", 0.6031, 0.9789, 0.6961], ["O", 0.8989, 0.0039, 0.7777], ["Ga", 0.6096, 0.8614, 0.9219], ["O", 0.8048, 0.9933, 0.5409], ["O", 0.4316, 0.8859, 0.5698], ["O", 0.2687, 0.0718, 0.7347], ["O", 0.0315, 0.8941, 0.6973], ["O", 0.0488, 0.8996, 0.8879], ["O", 0.3977, 0.984, 0.4764], ["O", 0.9974, 0.992, 0.6038], ["Ga", 0.9056, 0.5907, 0.5209], ["Zr", 0.4552, 0.0995, 0.8483], ["Ga", 0.4242, 0.7537, 0.6921], ["Ga", 0.3425, 0.3838, 0.8105], ["O", 0.6758, 0.3317, 0.6588], ["O", 0.4441, 0.7768, 0.7921], ["O", 0.2535, 0.9827, 0.9415], ["O", 0.2911, 0.7605, 0.5016], ["O", 0.9461, 0.3092, 0.653], ["O", 0.669, 0.8673, 0.5976], ["O", 0.6027, 0.2226, 0.9681], ["O", 0.7726, 0.2696, 0.7676], ["O", 0.9377, 0.5338, 0.6264], ["O", 0.4965, 0.3195, 0.8187], ["O", 0.4617, 0.2211, 0.7046], ["Ga", 0.2088, 0.2671, 0.6195], ["O", 0.4922, 0.8141, 0.9603], ["O", 0.1073, 0.5807, 0.7816], ["Ga", 0.1866, 0.2349, 0.7298], ["O", 0.8595, 0.8638, 0.9868], ["Zr", 0.7166, 0.8173, 0.5367], ["O", 0.3632, 0.2074, 0.6195], ["O", 0.6971, 0.5729, 0.6489], ["O", 0.2572, 0.9328, 0.6494], ["O", 0.4597, 0.4416, 0.6473], ["O", 0.5927, 0.1352, 0.5727], ["Ga", 0.5209, 0.6263, 0.7786], ["O", 0.6025, 0.6255, 0.9872], ["O", 0.3241, 0.6319, 0.5804], ["O", 0.0514, 0.6014, 0.5543], ["O", 0.8973, 0.758, 0.7597], ["Ga", 0.9744, 0.6868, 0.603], ["O", 0.2392, 0.2703, 0.7869], ["O", 0.5064, 0.4824, 0.8993], ["O", 0.189, 0.4309, 0.6271], ["O", 0.1231, 0.847, 0.5481], ["O", 0.6373, 0.5993, 0.8181], ["Zr", 0.1991, 0.0119, 0.8827], ["O", 0.8838, 0.0806, 0.6728], ["O", 0.7739, 0.6819, 0.4911], ["O", 0.1166, 0.7602, 0.6231], ["O", 0.0639, 0.0919, 0.8445], ["Ga", 0.9503, 0.1606, 0.6204], ["O", 0.7211, 0.8721, 0.6849], ["O", 0.1335, 0.6204, 0.4622], ["O", 0.0792, 0.6316, 0.701], ["Zr", 0.722, 0.1573, 0.9206], ["O", 0.8894, 0.8743, 0.4637], ["Zr", 0.7925, 0.4126, 0.6154], ["Ga", 0.7829, 0.4353, 0.76], ["Ga", 0.9608, 0.6151, 0.7487], ["O", 0.5273, 0.6431, 0.7194], ["O", 0.5959, 0.6705, 0.5569], ["Ga", 0.1518, 0.7838, 0.6798], ["O", 0.3006, 0.1583, 0.8701], ["O", 0.5639, 0.5046, 0.4892], ["O", 0.2518, 0.5363, 0.9546], ["Ga", 0.5524, 0.9862, 0.5939], ["Zr", 0.2931, 0.5694, 0.8963], ["O", 0.182, 0.4099, 0.7159], ["Ga", 0.6933, 0.7443, 0.6443], ["Zr", 0.921, 0.9674, 0.845], ["O", 0.3074, 0.6273, 0.6749], ["O", 0.245, 0.0331, 0.5577], ["O", 0.9519, 0.4793, 0.4813], ["O", 0.6041, 0.1119, 0.4622], ["Zr", 0.8633, 0.1384, 0.7361], ["O", 0.7968, 0.5123, 0.5565], ["O", 0.8264, 0.2322, 0.5889], ["O", 0.4823, 0.0926, 0.786], ["O", 0.1855, 0.1894, 0.6722], ["Ga", 0.4441, 0.8167, 0.8487], ["Ga", 0.6346, 0.5123, 0.5403], ["O", 0.6761, 0.0953, 0.7287], ["O", 0.987, 0.3762, 0.95], ["Ga", 0.089, 0.2251, 0.8114], ["Ga", 0.9617, 0.9263, 0.5463], ["Ga", 0.0028, 0.879, 0.7553], ["O", 0.9016, 0.478, 0.7198], ["O", 0.7454, 0.3335, 0.8879], ["Ga", 0.5826, 0.3577, 0.8712], ["O", 0.8657, 0.7652, 0.6392], ["O", 0.8935, 0.769, 0.5545], ["Ga", 0.1875, 0.6891, 0.5443], ["Ga", 0.5847, 0.5022, 0.6851], ["O", 0.7621, 0.2547, 0.5007], ["O", 0.1967, 0.2365, 0.4915], ["O", 0.743, 0.4941, 0.9515], ["O", 0.0277, 0.0311, 0.5007], ["Zr", 0.0359, 0.453, 0.6715], ["O", 0.8763, 0.1832, 0.9502], ["O", 0.5123, 0.7469, 0.6417], ["O", 0.3974, 0.3638, 0.9839], ["O", 0.3781, 0.3761, 0.462], ["O", 0.3252, 0.9419, 0.8389], ["Ga", 0.325, 0.5268, 0.6289], ["O", 0.5287, 0.0546, 0.648], ["O", 0.796, 0.0514, 0.8725], ["O", 0.0318, 0.2063, 0.7537], ["O", 0.1406, 0.8979, 0.7854], ["O", 0.6734, 0.7172, 0.9001], ["O", 0.1274, 0.6395, 0.8777], ["O", 0.2696, 0.7771, 0.7266], ["O", 0.6227, 0.4309, 0.7394], ["Ga", 0.3275, 0.9209, 0.5237], ["Ga", 0.4631, 0.727, 0.5853], ["O", 0.3942, 0.7067, 0.8854], ["Zr", 0.5393, 0.2728, 0.6227], ["O", 0.6878, 0.9874, 0.9506], ["Ga", 0.1402, 0.1392, 0.5311], ["Ga", 0.7437, 0.1514, 0.5452], ["Ga", 0.7817, 0.6462, 0.8417], ["O", 0.6148, 0.3879, 0.5801], ["Zr", 0.0443, 0.5115, 0.8378], ["Zr", 0.3106, 0.9227, 0.7687], ["Zr", 0.5692, 0.2312, 0.7531], ["Ga", 0.8615, 0.4264, 0.9162], ["O", 0.5672, 0.1934, 0.8845], ["O", 0.6029, 0.8978, 0.4988], ["O", 0.45, 0.9187, 0.7114], ["O", 0.3781, 0.5217, 0.7768], ["O", 0.8975, 0.5577, 0.8807], ["O", 0.8832, 0.7781, 0.8531], ["Ga", 0.0015, 0.738, 0.897], ["O", 0.5388, 0.9345, 0.8742], ["Zr", 0.3464, 0.0796, 0.6746]]}, "structure_after_r2scan": {"lattice_angstrom": [[11.106, 0.0, 0.0], [0.0, 11.106, 0.0], [0.0, 0.0, 31.257]], "sites_fractional": [["Si", 0.9832, 0.9774, 0.4486], ["Ge", 0.2761, 0.2565, 0.4412], ["Si", 0.0351, 0.5181, 0.4414], ["Ge", 0.2423, 0.7282, 0.4431], ["Si", 0.5339, 0.9819, 0.4576], ["Ge", 0.7193, 0.2173, 0.4466], ["Si", 0.4855, 0.4595, 0.4453], ["Ge", 0.7882, 0.754, 0.4366], ["Si", 0.1306, 0.3694, 0.4004], ["Ge", 0.4015, 0.1095, 0.4012], ["Si", 0.1284, 0.88, 0.403], ["Ge", 0.3912, 0.6157, 0.4022], ["Si", 0.6206, 0.3627, 0.3997], ["Ge", 0.8796, 0.1215, 0.4041], ["Si", 0.6249, 0.8688, 0.402], ["Ge", 0.9009, 0.6176, 0.3936], ["Si", 0.0018, 0.249, 0.357], ["Ge", 0.2525, 0.006, 0.3569], ["Si", 0.0115, 0.758, 0.3537], ["Ge", 0.2492, 0.5011, 0.3558], ["Si", 0.4999, 0.2466, 0.3538], ["Ge", 0.7475, 0.9988, 0.3569], ["Si", 0.5042, 0.7485, 0.3562], ["Ge", 0.7472, 0.4969, 0.3565], ["Si", 0.1223, 0.125, 0.3109], ["Ge", 0.3778, 0.375, 0.3109], ["Si", 0.1223, 0.625, 0.3109], ["Ge", 0.3778, 0.875, 0.3109], ["Si", 0.6223, 0.125, 0.3109], ["Ge", 0.8778, 0.375, 0.3109], ["Si", 0.6223, 0.625, 0.3109], ["Ge", 0.8778, 0.875, 0.3109], ["Si", 0.0027, 0.0, 0.2665], ["Ge", 0.2472, 0.25, 0.2665], ["Si", 0.0027, 0.5, 0.2665], ["Ge", 0.2472, 0.75, 0.2665], ["Si", 0.5027, 0.0, 0.2665], ["Ge", 0.7472, 0.25, 0.2665], ["Si", 0.5027, 0.5, 0.2665], ["Ge", 0.7472, 0.75, 0.2665], ["Si", 0.1223, 0.375, 0.2221], ["Ge", 0.3778, 0.125, 0.2221], ["Si", 0.1223, 0.875, 0.2221], ["Ge", 0.3778, 0.625, 0.2221], ["Si", 0.6223, 0.375, 0.2221], ["Ge", 0.8778, 0.125, 0.2221], ["Si", 0.6223, 0.875, 0.2221], ["Ge", 0.8778, 0.625, 0.2221], ["Si", 0.0027, 0.25, 0.1777], ["Ge", 0.2472, 0.0, 0.1777], ["Si", 0.0027, 0.75, 0.1777], ["Ge", 0.2472, 0.5, 0.1777], ["Si", 0.5027, 0.25, 0.1777], ["Ge", 0.7472, 0.0, 0.1777], ["Si", 0.5027, 0.75, 0.1777], ["Ge", 0.7472, 0.5, 0.1777], ["Si", 0.1223, 0.125, 0.1332], ["Ge", 0.3778, 0.375, 0.1332], ["Si", 0.1223, 0.625, 0.1332], ["Ge", 0.3778, 0.875, 0.1332], ["Si", 0.6223, 0.125, 0.1332], ["Ge", 0.8778, 0.375, 0.1332], ["Si", 0.6223, 0.625, 0.1332], ["Ge", 0.8778, 0.875, 0.1332], ["Si", 0.9963, 0.007, 0.0867], ["Ge", 0.2447, 0.2486, 0.0866], ["Si", 0.0095, 0.494, 0.0867], ["Ge", 0.2392, 0.7568, 0.0865], ["Si", 0.4954, 0.003, 0.0878], ["Ge", 0.7497, 0.2474, 0.0888], ["Si", 0.4966, 0.5077, 0.0913], ["Ge", 0.7511, 0.7455, 0.0909], ["Si", 0.1099, 0.3559, 0.0383], ["Ge", 0.3762, 0.1277, 0.0384], ["Si", 0.1105, 0.8842, 0.0391], ["Ge", 0.3678, 0.6233, 0.0449], ["Si", 0.6133, 0.3741, 0.0511], ["Ge", 0.8769, 0.1353, 0.0378], ["Si", 0.6159, 0.8656, 0.05], ["Ge", 0.8863, 0.628, 0.0444], ["Si", 0.9837, 0.2344, 0.9755], ["Ge", 0.2091, 0.0378, 0.992], ["Si", 0.9684, 0.7747, 0.9968], ["Ge", 0.2756, 0.4598, 0.0036], ["Si", 0.4993, 0.2713, 0.0003], ["Ge", 0.7511, 0.9698, 0.0044], ["Si", 0.5094, 0.7358, 0.0057], ["Ge", 0.7247, 0.5164, 0.0107], ["Ga", 0.6047, 0.5715, 0.9301], ["O", 0.2598, 0.4359, 0.855], ["O", 0.1033, 0.1467, 0.9659], ["O", 0.086, 0.1988, 0.5808], ["Zr", 0.2264, 0.5656, 0.7354], ["Ga", 0.1507, 0.9174, 0.5976], ["O", 0.0095, 0.3491, 0.8386], ["O", 0.8501, 0.5245, 0.7903], ["Ga", 0.882, 0.9081, 0.6589], ["O", 0.0113, 0.7138, 0.9524], ["Ga", 0.5947, 0.9711, 0.6945], ["O", 0.8897, 0.9999, 0.7746], ["Ga", 0.5892, 0.8583, 0.9231], ["O", 0.7958, 0.9853, 0.5373], ["O", 0.4275, 0.88, 0.5692], ["O", 0.2593, 0.0698, 0.732], ["O", 0.0201, 0.889, 0.6945], ["O", 0.0448, 0.9024, 0.8841], ["O", 0.3928, 0.9834, 0.4748], ["O", 0.9853, 0.9829, 0.6015], ["Ga", 0.8973, 0.5886, 0.5189], ["Zr", 0.4467, 0.0918, 0.8468], ["Ga", 0.4121, 0.7489, 0.6904], ["Ga", 0.3419, 0.3798, 0.8104], ["O", 0.6744, 0.3157, 0.654], ["O", 0.4238, 0.779, 0.7919], ["O", 0.2524, 0.9831, 0.9402], ["O", 0.2866, 0.7583, 0.5008], ["O", 0.9434, 0.3015, 0.6491], ["O", 0.6633, 0.8592, 0.5956], ["O", 0.5981, 0.2209, 0.9669], ["O", 0.7625, 0.2638, 0.7623], ["O", 0.9298, 0.5266, 0.6228], ["O", 0.4964, 0.3126, 0.8158], ["O", 0.453, 0.2134, 0.703], ["Ga", 0.2035, 0.2599, 0.6163], ["O", 0.4777, 0.8025, 0.9612], ["O", 0.0907, 0.574, 0.7789], ["Ga", 0.1786, 0.2316, 0.7279], ["O", 0.8582, 0.8636, 0.9841], ["Zr", 0.7029, 0.8096, 0.533], ["O", 0.3574, 0.1991, 0.6168], ["O", 0.6872, 0.5676, 0.6476], ["O", 0.2454, 0.9298, 0.6469], ["O", 0.4533, 0.4376, 0.6447], ["O", 0.5905, 0.1286, 0.5713], ["Ga", 0.5046, 0.6325, 0.7786], ["O", 0.5999, 0.6218, 0.9889], ["O", 0.3155, 0.6272, 0.5788], ["O", 0.0451, 0.5951, 0.5522], ["O", 0.8934, 0.7522, 0.7594], ["Ga", 0.9673, 0.6803, 0.6001], ["O", 0.2316, 0.2733, 0.7846], ["O", 0.5133, 0.4752, 0.8972], ["O", 0.1835, 0.4236, 0.6234], ["O", 0.1067, 0.8376, 0.5458], ["O", 0.625, 0.62, 0.8166], ["Zr", 0.1876, 0.0249, 0.884], ["O", 0.8751, 0.0756, 0.6695], ["O", 0.7658, 0.678, 0.4882], ["O", 0.1086, 0.7546, 0.6212], ["O", 0.0511, 0.0987, 0.8433], ["Ga", 0.9438, 0.1534, 0.6164], ["O", 0.7142, 0.8668, 0.682], ["O", 0.1319, 0.618, 0.4623], ["O", 0.0697, 0.6265, 0.6977], ["Zr", 0.7147, 0.1479, 0.9207], ["O", 0.8898, 0.8685, 0.4622], ["Zr", 0.7863, 0.4034, 0.6114], ["Ga", 0.7709, 0.427, 0.7515], ["Ga", 0.9469, 0.6092, 0.7431], ["O", 0.5175, 0.6432, 0.7192], ["O", 0.5874, 0.6629, 0.5555], ["Ga", 0.1421, 0.7802, 0.6777], ["O", 0.2957, 0.1618, 0.8672], ["O", 0.5575, 0.5054, 0.4865], ["O", 0.24, 0.5305, 0.9547], ["Ga", 0.5492, 0.9799, 0.5924], ["Zr", 0.2575, 0.5676, 0.8952], ["O", 0.1727, 0.4059, 0.7133], ["Ga", 0.6866, 0.7385, 0.6417], ["Zr", 0.9122, 0.9689, 0.842], ["O", 0.2994, 0.6186, 0.6742], ["O", 0.2373, 0.02, 0.5553], ["O", 0.9469, 0.479, 0.4796], ["O", 0.6144, 0.1036, 0.4657], ["Zr", 0.8553, 0.133, 0.7323], ["O", 0.7887, 0.5068, 0.5539], ["O", 0.8227, 0.2258, 0.5845], ["O", 0.4695, 0.0847, 0.7842], ["O", 0.1811, 0.1877, 0.6699], ["Ga", 0.4174, 0.8128, 0.8495], ["Ga", 0.6276, 0.506, 0.5373], ["O", 0.6676, 0.0862, 0.7273], ["O", 0.9743, 0.3676, 0.9506], ["Ga", 0.0821, 0.2298, 0.8097], ["Ga", 0.9506, 0.9162, 0.5423], ["Ga", 0.9935, 0.8756, 0.7525], ["O", 0.8901, 0.473, 0.7124], ["O", 0.74, 0.3195, 0.8873], ["Ga", 0.5784, 0.3461, 0.8706], ["O", 0.8588, 0.7575, 0.6369], ["O", 0.8813, 0.7587, 0.5521], ["Ga", 0.1785, 0.6831, 0.54], ["Ga", 0.5693, 0.5057, 0.6832], ["O", 0.7607, 0.2574, 0.4991], ["O", 0.2034, 0.2289, 0.491], ["O", 0.7373, 0.4857, 0.9534], ["O", 0.0222, 0.027, 0.4984], ["Zr", 0.0302, 0.4464, 0.6672], ["O", 0.8732, 0.1698, 0.9466], ["O", 0.5028, 0.7386, 0.6405], ["O", 0.3977, 0.3654, 0.9824], ["O", 0.3748, 0.375, 0.4601], ["O", 0.3076, 0.9436, 0.8389], ["Ga", 0.3165, 0.5222, 0.627], ["O", 0.5216, 0.0475, 0.6463], ["O", 0.784, 0.0462, 0.8691], ["O", 0.0225, 0.2055, 0.752], ["O", 0.1298, 0.8991, 0.7829], ["O", 0.6565, 0.7115, 0.9032], ["O", 0.0931, 0.6303, 0.8728], ["O", 0.2583, 0.7747, 0.7244], ["O", 0.6103, 0.4215, 0.7336], ["Ga", 0.3308, 0.9164, 0.5218], ["Ga", 0.4552, 0.7201, 0.5838], ["O", 0.3676, 0.6983, 0.8837], ["Zr", 0.5345, 0.2661, 0.6194], ["O", 0.6766, 0.9789, 0.9499], ["Ga", 0.1376, 0.1297, 0.5278], ["Ga", 0.7373, 0.1451, 0.5405], ["Ga", 0.7438, 0.6646, 0.8528], ["O", 0.6085, 0.3814, 0.5771], ["Zr", 0.9933, 0.5168, 0.832], ["Zr", 0.2998, 0.9219, 0.7672], ["Zr", 0.5606, 0.2236, 0.7511], ["Ga", 0.8492, 0.4156, 0.9166], ["O", 0.5598, 0.1824, 0.8829], ["O", 0.5901, 0.8915, 0.4964], ["O", 0.44, 0.9138, 0.7095], ["O", 0.3682, 0.5205, 0.7759], ["O", 0.8554, 0.5479, 0.8776], ["O", 0.8667, 0.7808, 0.8557], ["Ga", 0.993, 0.7476, 0.8965], ["O", 0.5217, 0.9247, 0.8739], ["Zr", 0.3388, 0.0742, 0.672]]}, "definitions": "The barrier for holes is the channel's valence edge less the insulator's, and that for electrons is the insulator's conduction edge less the channel's. By our own rule, the glass's valence edge passes over one filled level for every 20 anions, which in oxides usually puts it 0.2 to 0.7 eV under the highest, and with nitrogen can put it further. Its conduction edge passes over up to as many empty levels that are spread over fewer than ten atoms.", "run_times": ["r²SCAN and HSE06 on the channel's crystal in our DFT code (8 atoms): 40 s on 16 vCPUs (AMD EPYC).", "melt, quench and vibrations of the glass with PET-MAD, 6 runs (114 atoms): 2,698 to 2,878 s each on 4 vCPUs (AMD EPYC).", "r²SCAN relaxation of the glass in our DFT code, 6 runs (114 atoms): 90 to 799 s each on 16 vCPUs (AMD EPYC, Intel Xeon).", "levels of the glass in our DFT code, once with HSE06 and twice with dielectric-dependent PBE0, 6 runs (114 atoms): 331 to 737 s each on 16 vCPUs (AMD EPYC, Intel Xeon).", "melt and quench of the insulator on the channel with PET-MAD, 10 runs (234 atoms): 567 to 1,895 s each on 16 vCPUs (AMD EPYC, Intel Xeon).", "r²SCAN relaxation of the stack in our DFT code, 10 runs (234 atoms): 192 to 369 s each on 16 vCPUs (AMD EPYC, Intel Xeon)."]}